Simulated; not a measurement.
{"formula": "ZrCu2Ge2", "space_group": "I4/mmm", "property": "electric field gradients and quadrupole couplings", "method": {"name": "r²SCAN", "program": "dft", "known_error": "In our tests on 74 crystals, 83 quadrupole couplings of various elements lay typically 10% from the measured ones, and within 25% four times in five, though small ones can be far off."}, "notes": ["The gradients are for atoms at rest. Vzz is the tensor's principal value of largest size. A coupling is the size of eQVzz/h, for the isotope's tabulated quadrupole moment Q (Stone, IAEA, INDC(NDS)-0833, 2021)."], "caution": "Some of these results are doubtful; see the notes after them.", "values": {"sites": {"Zr": {"Vzz_1e21_V_per_m2": 2.53, "asymmetry": 0.0, "isotope": "91Zr", "quadrupole_coupling_size_MHz": 10.8, "highest_NQR_line_MHz": 3.23}, "Cu": {"Vzz_1e21_V_per_m2": 0.4, "asymmetry": 0.0, "Vzz_axis": "along c", "isotope": "63Cu", "quadrupole_coupling_size_MHz": 2.14, "highest_NQR_line_MHz": 1.07}, "Ge": {"Vzz_1e21_V_per_m2": 5.89, "asymmetry": 0.0, "isotope": "73Ge", "quadrupole_coupling_size_MHz": 27.9, "highest_NQR_line_MHz": 4.65}}}, "structure": {"cell": {"a": 3.812, "c": 10.6}, "sites": [["Zr", "2a", 0, 0, 0], ["Cu", "4d", 0, 0.5, 0.25], ["Ge", "4e", 0, 0, 0.3868]], "relaxed_in": "r²SCAN", "starting_structure": "a calculated one from the Alexandria database"}, "ground_state": {"method": "r²SCAN", "program": "dft", "energy_above_hull_meV_per_atom": 86, "magnetic_order": "none"}, "notes_on_the_results": {"notes": ["By Löwdin's projections, Cu's d orbitals hold 9.71 electrons, and dxy + dx²−y² − (dxz + dyz)/2 − dz² is +0.03, with z along the axis of Vzz. These counts move charge from anions to cations, so they compare only between sites with like neighbours, and to about 0.03 electron. A positive imbalance makes Vzz more positive, but uneven p orbitals, which aren't counted, often outweigh it.", "At Zr and Ge, a coarser mesh of k-points may change the gradient by up to a quarter, or by 0.04 × 10²¹ V/m² where it is small."]}, "run_times": {"this_property": ["r²SCAN single point with electric field gradients, 2 runs (5 atoms): 14 s (2,304 k-points) and 27 s (5,400 k-points) on 4 vCPUs (AMD EPYC).", "r²SCAN single point (5 atoms, 1,125 k-points): 20 s on 4 vCPUs (Intel Xeon).", "Together these used 4.1 vCPU-minutes."]}}